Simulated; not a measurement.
{"formula": "In4As3P", "space_group": "P-43m", "property": "point defect", "of": {"defect": "As on P's site"}, "method": {"name": "HSE06 supercell at one k-point, with the atoms relaxed from where r²SCAN+rVV10 left them after a search in PBEsol, and corrected for its size, with r²SCAN+rVV10's changes of energy in a larger supercell of 96 atoms", "program": "VASP 6.6.1, with our DFT code for the band gap and the permittivities, and pydefect 0.10.1 for the correction", "known_error": "This sort of defect wasn't checked systematically, but donors' levels deeper than 0.1 eV were 0.3 eV from measured ones on average, and anion vacancies' 0.5 eV; those tests had no larger supercell and no relaxation in the hybrid."}, "notes": ["Charges from +2 to −2 were calculated, in a supercell of 48 atoms whose images lie 10.4 Å apart. There, at one mean-value k-point, away from Γ, VASP relaxed 17 defect structures with PBEsol, and then, with r²SCAN+rVV10, the best at each charge that the defect held. A relaxation stops, often at its first step in the second functional, once it is predicted to gain under 4 meV more in the first or 8 meV in the second, and that gain is counted. One that runs out of steps may have up to 50 meV left. The size correction (after Kumagai and Oba) uses a static permittivity of 13.9, from our DFT code's perturbation theory with r²SCAN. That functional gives this crystal a direct gap of only 0.37 eV, so the permittivity is a rough one, from a coarse k-mesh that avoids the points of high symmetry.", "An electron that might trap itself beside it wasn't sought. Only the nearest neighbours are listed, so longer bonds may be left out."], "caution": "Some of these results are doubtful; see the notes after them.", "values": {"host_band_gap_eV": 0.65, "stable_charges": [0], "transition_levels": []}, "structure": {"cell": {"a": 6.032}, "sites": [["In", "4e", 0.246, 0.246, 0.246], ["As", "3c", 0, 0.5, 0.5], ["P", "1a", 0, 0, 0]], "relaxed_in": "r²SCAN+rVV10", "starting_structure": "an ordered model of a disordered alloy, made by putting other elements into a structure from the Materials Project or the Crystallography Open Database and relaxing it with the learned potential PET-OMat"}, "ground_state": {"method": "r²SCAN+rVV10", "program": "our DFT code", "energy_above_hull_meV_per_atom": 3, "magnetic_order": "none"}, "notes_on_the_results": {"notes": ["VASP then relaxed the perfect cell and two of the defect's structures in HSE06, on the same lattice but without dispersion forces. The perfect cell's atoms hardly moved. The valence-band top is the perfect cell's highest level, moved by r²SCAN's step from its k-point to the true top, and the gap of 0.7 eV is HSE06's by our DFT code.", "With r²SCAN+rVV10, VASP also relaxed the states that are stable or nearly so in a larger supercell, of 96 atoms whose images lie 14.8 Å apart, and corrected them likewise. That changed their energies by 0.00 eV at 0. HSE06 wasn't run in that cell, and its energies at those charges are given the same changes.", "The defect is neutral at every Fermi level, with no level found in the gap. No positive state was found to be stable in the gap. No negative state was found to be stable in the gap.", "Counting from the valence-band top, the study from r²SCAN+rVV10's energies, in the same gap, has no level in the gap.", "At a charge of 0, it has 4 In at 2.63 Å, where P had 4 In at 2.57 Å.", "The defect's own relaxation in HSE06 gained 0.07 eV at +2 and 0.00 eV at 0.", "Another form of this crystal is 1 meV per atom lower, so this one may be unstable to a distortion that this supercell can't hold.", "The remaining notes are on the crystal's structure and ground state.", "In r²SCAN+rVV10, a gap as narrow as this crystal's is often half the real one, or less."]}, "run_times": {"this_property": ["Our DFT code, r²SCAN single point, 2 runs (8 atoms): 6 s (54 k-points) and 9 s (256 k-points) on 4 vCPUs (AMD EPYC).", "Our DFT code, r²SCAN single point with band energies, 4 runs (8 atoms, 5×5×5 k-mesh): from 6 s (bands at 2 k-points) to 11 s (bands at 4 k-points) on 4 vCPUs (AMD EPYC), summing to 37 s.", "Our DFT code, HSE06 single point with band energies (8 atoms, 5×5×5 k-mesh, bands at 2 k-points): 53 s on 16 vCPUs (AMD EPYC).", "Our DFT code, r²SCAN DFPT permittivity and Born charges with their ground state (8 atoms, 54 k-points): 2.2 min on 4 vCPUs (AMD EPYC).", "Our DFT code, r²SCAN DFPT Γ-point phonons with their ground state (8 atoms, 54 k-points): 11 min on 4 vCPUs (AMD EPYC).", "pydefect, finite-size charge corrections, 16 runs: 1 to 4 s each on 4 vCPUs (AMD EPYC), summing to 32 s.", "Its runs, timed or not, include those on the perfect crystal, and the semilocal search for the defect's structures."]}}